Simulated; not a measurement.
{"formula": "CuP2O6", "space_group": "C2/c", "property": "magnetic ground state among collinear orders", "method": {"name": "r²SCAN+U (U = 3 eV on Cu)", "program": "dft", "known_error": "It can choose the wrong order, or give one to a crystal that really has none, and on three antiferromagnets of divalent Cu in our tests, r²SCAN with a U made the strongest coupling 1.3 to 1.9 times the measured one. Its competing phases and elements may have used any of our builds. Put on one zero, their energies agreed within 0.13 meV per atom in nine of ten, but about one magnetic run in fifty ended in another state."}, "notes": ["The moments are spins alone, and a site's is that within a sphere whose radius is about 0.4 of its atom's shortest bond.", "A crystal with this formula and space group has been made, but this one began from another, predicted structure, and needn't have the same arrangement of atoms.", "In our tests on ten oxides and oxychlorides of divalent Cu, the gap in r²SCAN with a U missed measured ones by 0.4 eV on average, and was from 1.0 too narrow to 0.4 too wide."], "caution": "Some of these results are doubtful; see the notes after them.", "structure": {"cell": {"a": 9.913, "b": 8.856, "c": 4.957, "beta": 110.64}, "sites": [["Cu", "4e", 0, 0.1107, 0.25], ["P", "8f", 0.2143, 0.407, 0.2423], ["O", "8f", 0.1231, 0.08, 0.6462], ["O", "8f", 0.1483, 0.2556, 0.1827], ["O", "8f", 0.1527, 0.4928, 0.4584]], "relaxed_in": "r²SCAN+U (U = 3 eV on Cu)", "starting_structure": "a calculated one from the Materials Project"}, "values": {"magnetic_order": "antiferromagnetic", "kind_of_order_is_decided_in_this_method": true, "net_moment_μB_per_formula_unit": 0.0, "site_moments_μB": {"Cu": [0.8, -0.8]}, "list_of_orders": [{"order": "the ground state's order (spins opposed in all of the Cu–Cu pairs at 3.16 Å, all at 5.30 Å and none at 6.65 Å)", "energy_meV_per_magnetic_atom": -0.5}, {"order": "spins opposed in all of the Cu–Cu pairs at 3.16 Å, half at 5.30 Å and half at 6.65 Å", "energy_meV_per_magnetic_atom": -0.5}, {"order": "spins opposed in all of the Cu–Cu pairs at 3.16 Å, none at 5.30 Å and all at 6.65 Å", "energy_meV_per_magnetic_atom": -0.4}, {"order": "spins opposed in half of the Cu–Cu pairs at 3.16 Å, all at 5.30 Å and half at 6.65 Å", "energy_meV_per_magnetic_atom": -0.3}, {"order": "parallel spins", "energy_meV_per_magnetic_atom": 0}]}, "ground_state": {"method": "r²SCAN+U", "program": "dft", "energy_above_hull_meV_per_atom": 10}, "notes_on_the_results": {"notes": ["By their coarse meshes of k-points, the list's energies can be several meV off.", "The lowest orders that were compared lie within 1 meV per magnetic atom of each other, so in this method the crystal would order only below about 10 K, if at all, unless other pairs of spins couple more strongly.", "The crystal lies 10 meV per atom above another structure of this formula, a measured one (COD 1007060) in space group C2/c too but with its atoms arranged differently.", "Spins are opposed in all of the Cu–Cu pairs at 3.16 Å. The spins form alternating (001) layers, 2.3 Å apart.", "This is the lowest state found from 11 collinear starts. The list's distances and energies, per Cu, are from rougher runs with fewer k-points, on the structure relaxed from parallel spins. With the full k-points, and relaxed only where that promised a gain, this state lies 0.5 meV per Cu below parallel spins. Relaxing this order promised next to no gain, so its structure is the one to which the parallel start relaxed. The list leaves out further states, from −0.3 up.", "The electrons with a U may settle in several states, and this is the lowest that a search found in this cell."]}}